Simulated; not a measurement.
{"formula": "BaGeS3", "space_group": "P2_1/c", "property": "Bader charges", "method": {"name": "r²SCAN+rVV10, with Bader's analysis of the density", "program": "our DFT code", "known_error": "In our tests on over 100 crystals, our DFT code's and VASP's mean charges of an element differed by 0.01 e in the median, and by about 0.3 e at most, in perchlorates, where our DFT code's match a calculation with all the electrons."}, "notes": ["Sites are numbered by element in the order of the structure's list, and are given only where an element's atoms differ by 0.05 e or more.", "A Bader charge is not an oxidation state: in a salt it's usually smaller, and in an alloy it also counts how the atoms share the space.", "Our own script averages the atoms' charges, and gives any maximum of the density on a bond between two like atoms of a non-metal or metalloid to those atoms.", "The remaining notes are on the crystal's structure and ground state.", "A crystal with this formula and space group has been made, but this one began from another, predicted structure, and needn't have the same arrangement of atoms.", "The gap in r²SCAN+rVV10 is typically 20 to 30% too narrow, by our tests."], "caution": "The crystal's structure or ground state is in some doubt; see the notes after the results.", "structure": {"cell": {"a": 6.077, "b": 6.86, "c": 12.08, "beta": 98.88}, "sites": [["Ba", "4e", 0.1251, 0.1669, 0.1533], ["Ge", "4e", 0.4254, 0.6761, 0.0701], ["S", "4e", 0.0845, 0.7017, 0.1031], ["S", "4e", 0.3782, 0.078, 0.8598], ["S", "4e", 0.4207, 0.6221, 0.8825]], "relaxed_in": "r²SCAN+rVV10", "starting_structure": "a calculated one from the Alexandria database"}, "values": {"mean_charges_e": {"Ba": 1.54, "Ge": 1.39, "S": -0.98}, "charges_of_unlike_sites_e": {"S1": -1.04, "S2": -0.99, "S3": -0.9}, "mean_basin_volumes_Å3": {"Ba": 27.2, "Ge": 12.7, "S": 28.2}}, "ground_state": {"method": "r²SCAN+rVV10", "program": "our DFT code", "energy_above_hull_meV_per_atom": 37, "magnetic_order": "none"}, "notes_on_the_results": {"notes": ["The remaining notes are on the crystal's structure and ground state.", "The crystal's relaxation moved far from the starting structure.", "The crystal lies 37 meV per atom above another structure of this formula, one from the Materials Project in space group P2_1/c too but with its atoms arranged differently."]}, "run_times": {"this_property": ["Our DFT code, r²SCAN+rVV10 single point with Bader charges (20 atoms, 90 k-points): 17 s on 16 vCPUs (AMD EPYC)."]}}